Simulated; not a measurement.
{"formula": "ScCo5Al4", "space_group": "P4/mmm", "property": "relaxed structure and formation energy", "method": {"name": "r²SCAN", "program": "dft", "known_error": "On magnetic metals in our tests, it missed measured formation enthalpies by 0.08 eV per atom and volumes by 2% on average. Its competing phases and elements may have used any of our builds. Put on one zero, their energies agreed within 0.13 meV per atom in nine of ten, but about one magnetic run in fifty ended in another state."}, "notes": ["A learned potential took the relaxation's first steps, and DFT finished it. No distortion of lower symmetry was looked for, except any that an order of spins or orbitals brings, so the crystal may be unstable against one.", "The hull is built from a list of measured and predicted phases of these elements, in the same method. Most of those were relaxed by a learned potential and then loosely by DFT, which in a few left the potential's cell as it was.", "In our tests the cohesive energies of 22 transition metals missed by 0.4 eV per atom on average, and a compound carries its elements' errors in proportion.", "The states at the Fermi level are averaged over about 0.1 eV.", "A label such as Co1 counts that element's sites, in the structure's order.", "The formation energy is relative to hcp Sc (ferromagnetic in r²SCAN, unlike the real metal; the moments lower that metal by about 40 meV per Sc atom), ferromagnetic fcc Co (lower in r²SCAN than its usual form) and fcc Al.", "Our list of phases has no other structure of this formula, so none was compared.", "r²SCAN puts the magnetic metals Cr, Fe and Co too low in energy beside many of their compounds, so one that has been made can seem unstable, most of all where that element is among its competing phases. In our tests, the formation energies of CoSb, Co₂P, Zr₂Co, HfCo₂, FeGe, FeSi and Cr₃Si lay about 0.1 to 0.2 eV per atom above measured ones, but those of Pt's alloys with Cr or Fe (CrPt₃, FePt, FePt₃ and Fe₃Pt) lay about as far below.", "r²SCAN can give a metal moments that are too large, or that the real one lacks, and can choose the wrong order."], "caution": "Some of these results are doubtful; see the notes after them.", "values": {"formation_energy_eV_per_atom": -0.448, "energy_above_hull_meV_per_atom": 43, "cohesive_energy_eV_per_atom": 4.65, "band_gap_eV": 0.0, "states_at_fermi_level_per_eV_per_atom": 0.27, "unenhanced_sommerfeld_coefficient_mJ_per_K2_per_mol_of_atoms": 0.65, "density_g_per_cm3": 6.12, "volume_Å3_per_atom": 12.15, "magnetic_order": "antiferromagnetic", "kind_of_order_is_decided_in_this_method": true, "net_moment_μB_per_formula_unit": 0.0, "dimensions_of_bonding": 3, "is_polar": false, "nearest_neighbours_Å": {"Co–Al": 2.46, "Sc–Co": 2.66}, "neighbours": {"Sc": "8 Co at 2.66 Å, 4 Sc at 2.88 Å and 2 Al at 3.09 Å", "Co1": "8 Al at 2.47 Å and 6 Co (2 at 2.79 and 4 at 2.88 Å)", "Co2": "4 Al at 2.46 Å, 4 Sc at 2.66 Å and 5 Co (1 at 2.83 and 4 at 2.88 Å)", "Co3": "8 Al (4 at 2.46 and 4 at 2.50 Å) and 6 Co (1 at 2.79, 1 at 2.83 and 4 at 2.88 Å)", "Al1": "8 Co (4 at 2.46 and 4 at 2.50 Å), 5 Al (1 at 2.84 and 4 at 2.88 Å) and 1 Sc at 3.09 Å", "Al2": "8 Co (4 at 2.46 and 4 at 2.47 Å) and 6 Al (1 at 2.82, 1 at 2.84 and 4 at 2.88 Å)"}, "lowest_mixture_of_other_formulas": [{"formula": "CoAl", "space_group": "Pm-3m", "share_of_atoms": 0.7, "formation_energy_eV_per_atom": -0.537, "structure_is_from": "the Materials Project"}, {"formula": "Sc2Co3Al", "space_group": "P6_3/mmc", "share_of_atoms": 0.3, "formation_energy_eV_per_atom": -0.382, "structure_is_from": "Alexandria"}], "energy_above_that_mixture_meV_per_atom": 43}, "structure": {"cell": {"a": 2.878, "c": 14.666}, "sites": [["Sc", "1a", 0, 0, 0], ["Co", "1d", 0.5, 0.5, 0.5], ["Co", "2h", 0.5, 0.5, 0.1168], ["Co", "2h", 0.5, 0.5, 0.3095], ["Al", "2g", 0, 0, 0.2107], ["Al", "2g", 0, 0, 0.404]], "relaxed_in": "r²SCAN", "before_relaxation": {"source": "a calculated one from the Alexandria database", "space_group": "P4/mmm", "cell": {"a": 2.898, "c": 14.648}, "sites": [["Sc", "1a", 0, 0, 0], ["Co", "1d", 0.5, 0.5, 0.5], ["Co", "2h", 0.5, 0.5, 0.115], ["Co", "2h", 0.5, 0.5, 0.3074], ["Al", "2g", 0, 0, 0.2089], ["Al", "2g", 0, 0, 0.4033]]}}, "notes_on_the_results": {"notes": ["The relaxed crystal is itself among the listed phases, one from Alexandria.", "In its magnetic order, a distortion strains the crystal by up to 1.0%, which is averaged out in the structure that is given.", "Its electrons could fill whole bands, but these overlap the next by at least 1.09 eV."]}, "run_times": {"relaxation_and_ground_state": ["The learned potential PET-OMat, first guess at the structure, which DFT may not use (10 atoms): 14 s on 4 vCPUs (AMD EPYC).", "r²SCAN single point (10 atoms, 72 k-points, spin-polarised): 44 s on 4 vCPUs (AMD EPYC).", "r²SCAN single point, 4 runs (20 atoms, spin-polarised, light settings): from 18 s (200 k-points) to 66 s (196 k-points) on 16 vCPUs (AMD EPYC), summing to 2.6 min.", "r²SCAN relaxation, 7 runs (spin-polarised): from 22 s (10 atoms, 324 k-points, 5 steps) to 55 s (20 atoms, 392 k-points, 4 steps) on 16 vCPUs (AMD EPYC), summing to 4.6 min.", "r²SCAN single point, 12 runs (10 atoms, light settings): from 9 s (392 k-points) to 54 s (392 k-points, spin-polarised) on 4 vCPUs (AMD EPYC), summing to 5.4 min.", "r²SCAN single point, 21 runs (spin-polarised): from 12 s (10 atoms, 864 k-points) to 65 s (20 atoms, 200 k-points, light settings) on 16 vCPUs, summing to 8.6 min.", "r²SCAN single point with band energies (20 atoms, 392 k-points, bands at 200 k-points, spin-polarised): 67 s on 16 vCPUs (AMD EPYC).", "Together these used 4.9 vCPU-hours."]}}